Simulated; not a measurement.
{"formula": "Ca5Al2P6", "space_group": "Pbam", "property": "Seebeck coefficient against doping and temperature", "of": {"carriers": "electrons"}, "method": {"name": "Boltzmann equation at a constant relaxation time, on HSE06's bands with spin–orbit coupling, as our own script fitted them to its levels and r²SCAN's", "program": "The DFT code and BoltzTraP2 26.3.1", "known_error": "In our tests on 16 doped crystals with gaps under 1 eV in r²SCAN, it missed 66 measured coefficients by 20 μV/K in the median, and nine in ten by under 70. Our checks add no k-points between the lines that a note describes, so a value can occasionally be off by several times what they show, above all where many bands cross near an edge, as in a supercell."}, "notes": ["Each mass is that of one parabolic band with as many electrons and the same conductivity or Seebeck coefficient.", "The values without an axis are for grains of all orientations side by side.", "While one sign of carrier conducts, the coefficient depends on how the relaxation time changes with energy, and not on its length. The second set of values has scattering in proportion to the density of states, which in doped crystals missed measurements by more, nearly always falling short, and sometimes had the wrong sign.", "The highest power factor is sought among the dopings of 10¹⁷ to 10²¹ per cm³ that give the coefficient the carriers' own sign, and leave the Fermi level within 0.5 eV of the gap.", "Doping only moves the Fermi level in the static crystal's bands, which is crude at 10²¹ per cm³. Phonon drag and polarons are left out, and whether the crystal can be so doped or so heated isn't calculated."], "caution": "Some of these results are doubtful; see the notes after them.", "values": {"net_doping_per_cm3": [1e+18, 1e+19, 1e+20, 1e+21], "seebeck_coefficient_microvolt_per_K": {"300 K": [-462, -269, -114, -10], "600 K": [-561, -364, -179, -34], "900 K": [-597, -412, -220, -60]}, "seebeck_coefficient_with_scattering_by_density_of_states_microvolt_per_K": {"300 K": [-400, -207, -60, 12], "600 K": [-498, -302, -128, 12], "900 K": [-548, -358, -171, -4]}, "seebeck_coefficient_by_axis_microvolt_per_K": {"a": {"300 K": [-444, -250, -87, -10], "600 K": [-528, -331, -144, -40], "900 K": [-577, -381, -190, -69]}, "b": {"300 K": [-454, -262, -107, -1], "600 K": [-552, -356, -171, -23], "900 K": [-598, -403, -211, -48]}, "c": {"300 K": [-471, -278, -121, -13], "600 K": [-571, -374, -187, -37], "900 K": [-600, -421, -227, -63]}}, "conductivity_over_relaxation_time_1e18_per_ohm_m_s": {"300 K": [0.064, 0.63, 5.7, 31], "600 K": [0.055, 0.54, 5.1, 29], "900 K": [0.048, 0.47, 4.4, 27]}, "conductivity_over_relaxation_time_by_axis_1e18_per_ohm_m_s": {"a": {"300 K": [0.025, 0.25, 1.9, 4.8], "600 K": [0.018, 0.17, 1.4, 5.1], "900 K": [0.013, 0.13, 1.1, 5.1]}, "b": {"300 K": [0.059, 0.57, 4.8, 22], "600 K": [0.047, 0.46, 4.2, 21], "900 K": [0.039, 0.38, 3.6, 19]}, "c": {"300 K": [0.11, 1.1, 10, 65], "600 K": [0.1, 1.0, 9.6, 62], "900 K": [0.091, 0.89, 8.6, 56]}}, "undoped_seebeck_coefficient_microvolt_per_K": {"600 K": -140, "900 K": -66}, "undoped_seebeck_coefficient_with_scattering_by_density_of_states_microvolt_per_K": {"600 K": -586, "900 K": -262}, "undoped_seebeck_coefficient_by_axis_microvolt_per_K": {"a": {"600 K": -1068, "900 K": -739}, "b": {"600 K": -837, "900 K": -626}, "c": {"600 K": 114, "900 K": 101}}, "undoped_conductivity_over_relaxation_time_1e18_per_ohm_m_s": {"600 K": 0.00011, "900 K": 0.0082}, "undoped_conductivity_over_relaxation_time_by_axis_1e18_per_ohm_m_s": {"a": {"600 K": 2.2e-05, "900 K": 0.0013}, "b": {"600 K": 6.5e-05, "900 K": 0.0042}, "c": {"600 K": 0.00026, "900 K": 0.019}}, "undoped_carriers_of_each_sign_per_cm3": {"600 K": 1200000000000000.0, "900 K": 9.7e+16}, "fermi_level_above_the_conduction_band_bottom_eV": {"300 K": [-0.07, -0.01, 0.08, 0.36], "600 K": [-0.21, -0.09, 0.05, 0.34], "900 K": [-0.37, -0.19, 0.01, 0.31]}, "conductivity_mass_in_electron_masses": {"300 K": [0.44, 0.45, 0.5, 0.92], "600 K": [0.51, 0.52, 0.55, 0.96], "900 K": [0.6, 0.6, 0.64, 1.0]}, "seebeck_mass_in_electron_masses": {"300 K": [0.78, 0.8, 0.9, 0.34], "600 K": [0.84, 0.85, 0.86, 0.56], "900 K": [0.82, 0.82, 0.81, 0.68]}, "highest_power_factor_over_relaxation_time_1e10_W_per_m_K2_s": {"300 K": 7.3, "600 K": 16, "900 K": 23}, "doping_at_that_power_factor_per_cm3": {"300 K": 1e+20, "600 K": 1e+20, "900 K": 2e+20}, "seebeck_coefficient_at_that_power_factor_microvolt_per_K": {"300 K": -116, "600 K": -162, "900 K": -174}, "gap_of_these_bands_eV": 1.19}, "structure": {"cell": {"a": 11.111, "b": 12.765, "c": 4.026}, "sites": [["Ca", "2a", 0, 0, 0], ["Ca", "4g", 0.0891, 0.2536, 0], ["Ca", "4g", 0.1782, 0.5101, 0], ["Al", "4h", 0.1707, 0.7115, 0.5], ["P", "4g", 0.1592, 0.8134, 0], ["P", "4h", 0.0139, 0.4121, 0.5], ["P", "4h", 0.1594, 0.1008, 0.5]], "relaxed_in": "r²SCAN", "starting_structure": "a calculated one from the Alexandria database"}, "ground_state": {"method": "r²SCAN", "program": "dft", "energy_above_hull_meV_per_atom": 12, "magnetic_order": "none"}, "notes_on_the_results": {"notes": ["The bands are r²SCAN's, corrected by a fit to HSE06's own levels at 34 k-points. Near the edges the fit misses a point that is left out of it by about 2 meV, on average.", "The bands have a gap of 1.19 eV, against a gap of 0.81 eV in r²SCAN with spin–orbit coupling.", "The sums count the calculated bands' states within 1.2 eV of the band edges, with BoltzTraP2's limit on the Fermi function's argument (fd._FD_XMAX) set to 60. For the second set, our script finds the mean squared velocity at each energy in bins of 0.005 meV, on up to eight randomly shifted k-meshes.", "BoltzTraP2 interpolated the bands from 450 k-points that symmetry leaves distinct, and misses further points near the edges by about 1 meV. The crystal's lattice planes lie up to 12.8 Å apart, so each k-point near a band edge was put on a line of 16 across the zone, at right angles to those planes. As a check, the sums were repeated with lines of half as many, and with a Fourier series that is smoother from one line to the next, each time with other random shifts. That changes the given tables of Seebeck coefficients and conductivities by 3% or less, with a coefficient's size taken as at least 86 μV/K and at most 500.", "The undoped crystal's own electrons and holes change the coefficient by 10 μV/K or more up to 10¹⁸ per cm³ at 900 K, and the second set's often at heavier doping and lower temperature too. Those values hang on the gap, and on giving electrons and holes the same relaxation time.", "The undoped values hang on the gap, and the coefficient above all on the assumption that electrons and holes have the same relaxation time. At 600 and 900 K they hold only for a perfect crystal, since a real one's defects can outnumber so few carriers. At 300 K so few carriers cross the gap that they aren't given.", "The remaining notes are on the crystal's structure and ground state.", "At its size, the gap in r²SCAN is typically 20 to 40% too narrow, by our tests, and can be under half the real one."]}, "run_times": {"this_property": ["r²SCAN+SOC single point with band energies, 5 runs (26 atoms, 40 k-points): from 40 s (bands at 4 k-points) to 79 s (bands at 52 k-points) on 16 vCPUs, summing to 4.8 min.", "Gaussian-process model of a hybrid's correction to the bands, 3 runs: 1 to 2 s each on 4 vCPUs (AMD EPYC), summing to 5 s.", "HSE06+SOC single point with band energies, 2 runs (26 atoms, 6 k-points, light settings): 3.0 min (bands at 12 k-points) and 4.3 min (bands at 18 k-points) on 32 vCPUs (Intel Xeon).", "r²SCAN+SOC single point with band energies, 4 runs (26 atoms, 40 k-points): from 92 s (bands at 73 k-points) to 4.3 min (bands at 74 k-points) on 16 vCPUs (Intel Xeon), summing to 13 min.", "BoltzTraP2, band interpolation and Boltzmann transport, 3 runs (26 atoms, 16 bands): from 10 s (238 irreducible k-points) to 14 s (450 irreducible k-points) on 4 vCPUs (AMD EPYC), summing to 36 s.", "Together these used 8.7 vCPU-hours."]}}